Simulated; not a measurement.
{"formula": "La3CuSiS7", "space_group": "P6_3", "property": "point defect", "of": {"defect": "Mg on Cu's site"}, "method": {"name": "HSE06 supercell at one k-point, with the atoms held where r²SCAN left them after a search in PBEsol, and corrected for its size", "program": "VASP 6.6.1, with our DFT code for the band gap and the permittivities, and pydefect 0.10.1 for the correction", "known_error": "Twenty donors' levels were 0.13 eV from measured ones on average, but the eight deeper than 0.1 eV were 0.3 off and the worst 1.2."}, "notes": ["Charges from +1 to −1 were calculated, in a supercell of 48 atoms whose images lie 10.4 Å apart. There, at one mean-value k-point, away from Γ, VASP relaxed ten defect structures with PBEsol, and then, with r²SCAN, the best at each charge that the defect held. A relaxation stops, often at its first step in the second functional, once it is predicted to gain under 4 meV more in the first or 8 meV in the second, and that gain is counted. One that runs out of steps may have up to 50 meV left. The size correction (after Kumagai and Oba) uses a static permittivity of 14.1 to 15.8 by axis.", "Only the nearest neighbours are listed, so longer bonds may be left out.", "The remaining notes are on the crystal's structure and ground state.", "r²SCAN puts Cu's and Ag's filled d levels too high, so such a compound's gap is typically 0.6 to 1.1 eV too narrow, and can close."], "caution": "Some of these results are doubtful; see the notes after them.", "values": {"host_band_gap_eV": 2.67, "stable_charges": [1, 0], "transition_levels": [{"charges": "+1/0", "above_valence_band_eV": 2.61, "below_conduction_band_eV": 0.06, "kind": "shallow donor"}]}, "structure": {"cell": {"a": 10.358, "c": 5.851}, "sites": [["La", "6c", 0.1233, 0.3568, 0], ["Cu", "2a", 0, 0, 0.0223], ["Si", "2b", "1/3", "2/3", 0.4138], ["S", "2b", "1/3", "2/3", 0.7732], ["S", "6c", 0.0843, 0.2466, 0.5135], ["S", "6c", 0.1161, 0.5899, 0.2752]], "relaxed_in": "r²SCAN", "starting_structure": "a calculated one from the Materials Project"}, "ground_state": {"method": "r²SCAN", "program": "our DFT code", "energy_above_hull_meV_per_atom": 0, "magnetic_order": "none"}, "notes_on_the_results": {"notes": ["VASP then ran HSE06 on two of the defect's structures and on the perfect cell, with the atoms held. Those are the states that were stable in r²SCAN or might become so, and the hybrid hasn't tested any other charge. The valence-band top is the perfect cell's highest level, moved by r²SCAN's step from its k-point to the true top, and the gap of 2.7 eV is HSE06's by our DFT code.", "As the Fermi level rises through the gap, the defect's charge goes from +1 to 0. (+1/0) is shallow: no deeper state of its electron was found, and a hydrogen-like model with a calculated band mass of 0.89 free-electron masses binds it by roughly 0.057 eV. No negative state was found to be stable in the gap.", "Counting from the valence-band top, the study from r²SCAN's energies, in the same gap, has (+1/0) shallow, about 0.057 eV from the conduction-band bottom by a hydrogen-like model.", "At a charge of +1, it has 6 S at 2.43 to 2.97 Å and 1 Cu at 2.53 Å, where Cu had 3 S at 2.25 Å, and lies 0.9 Å off the site.", "In HSE06 some of the charge is in a band at a charge of 0, so that state is left out.", "Much of the conduction-band bottom lies on La, whose 4f levels r²SCAN misplaces, so the defect's levels are less sure than usual. At a charge of −1 the extra electrons spread widely from each of the search's usual starting structures that settled in PBEsol, whose conduction band lies too low. So four distorted starting structures were relaxed again at a k-point where that band lies 0.42 eV higher. None gave a settled structure with those electrons localised in the gap. A DX centre isn't ruled out.", "These further numbers aren't settled. A state at a charge of 0 isn't counted, since some of the charge is in a band. If it is counted, then by HSE06's own states, at +1 and 0, (+1/0) lies 0.12 eV inside the conduction band. The energy of so spread an electron depends on the cell. At its one k-point, the perfect crystal's lowest empty level lies 0.34 eV above the conduction-band bottom, and the electron gains up to 0.12 eV by exchange with itself.", "A shallow level's depth isn't the hybrid's own, since the model takes its mass and permittivity from the study in r²SCAN. HSE06 often makes so wide a gap too narrow, by a few tenths of an eV or, in the widest, by over 2 eV, so levels may lie further from one edge or both than is given, and one just inside the true gap may be missed."]}, "run_times": {"this_property": ["Our DFT code, r²SCAN single point (24 atoms, 36 k-points): 25 s on 4 vCPUs (AMD EPYC).", "Our DFT code, HSE06 single point with band energies (24 atoms, 36 k-points, bands at 2 k-points): 3.6 min on 32 vCPUs (AMD EPYC).", "Our DFT code, r²SCAN single point with band energies (24 atoms, 45 k-points, bands at 4 k-points): 33 s on 4 vCPUs (AMD EPYC).", "Our DFT code, r²SCAN DFPT Γ-point phonons, permittivity and Born charges with their ground state (24 atoms, 45 k-points, further k-points of its own for the field's response): 2.7 min on 16 vCPUs (AMD EPYC).", "pydefect, finite-size charge corrections, 11 runs: 1 to 2 s each on 4 vCPUs, summing to 21 s.", "Its runs, timed or not, include those on the perfect crystal, and the semilocal search for the defect's structures."]}}